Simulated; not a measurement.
{"formula": "Ag3(PO4)2", "space_group": "P1", "property": "effective masses", "method": {"name": "r²SCAN without spin–orbit coupling or phonons, as the bare bands' conductivity masses, averaged over each edge's carriers at 300 K", "program": "The DFT code and BoltzTraP2 26.3.1", "known_error": "We have no test on magnets, whose masses depend strongly on the functional."}, "notes": ["A carrier's mass is the harmonic mean over directions.", "The distance to the next band is the least at one k-point, among the states within 0.1 eV of the edge.", "The moments are held in their order, which a real crystal may have lost at 300 K. Another order, even of nearly the same energy, can halve or double a heavy mass.", "The remaining notes are on the crystal's structure and ground state.", "r²SCAN can choose the wrong magnetic order, or give one to a crystal that really has none."], "caution": "Some of these results are doubtful; see the notes after them.", "structure": {"cell": {"a": 5.703, "b": 5.78, "c": 5.816, "alpha": 85.1, "beta": 83.94, "gamma": 84.74}, "sites": [["Ag", "1a", 0, 0, 0], ["Ag", "1a", 0.2454, 0.4762, 0.2244], ["Ag", "1a", 0.5534, 0.7105, 0.6893], ["P", "1a", 0.0397, 0.5059, 0.7184], ["P", "1a", 0.4972, 0.9719, 0.1852], ["O", "1a", 0.1399, 0.3511, 0.9226], ["O", "1a", 0.2566, 0.5985, 0.5587], ["O", "1a", 0.3047, 0.1059, 0.3354], ["O", "1a", 0.3547, 0.8181, 0.0328], ["O", "1a", 0.6415, 0.1354, 0.0147], ["O", "1a", 0.6655, 0.8057, 0.3203], ["O", "1a", 0.8876, 0.7202, 0.818], ["O", "1a", 0.8943, 0.3818, 0.5773]], "relaxed_in": "r²SCAN", "starting_structure": "a calculated one from the Materials Project"}, "values": {"electron_mass_mₑ": 2.5, "electron_masses_by_direction_mₑ": {"at 15° from a": 1.4, "at 10° from the normal to the ab plane": 2.9, "at 10° from b": 6.5}, "electron_density_of_states_mass_mₑ": 2.6, "effective_density_of_conduction_states_at_300_K_per_cm3": 1e+20, "distance_to_the_next_conduction_band_of_its_spin_eV": 0.15, "hole_mass_mₑ": 2.8, "hole_masses_by_direction_mₑ": {"at 14° from [111]": 1.6, "at 9° from [11−1]": 3.6, "at 7° from [1−10]": 7.2}, "hole_density_of_states_mass_mₑ": 3.2, "effective_density_of_valence_states_at_300_K_per_cm3": 1.5e+20, "distance_to_the_next_valence_band_of_its_spin_eV": 0.03}, "ground_state": {"method": "r²SCAN", "program": "dft", "energy_above_hull_meV_per_atom": 92, "magnetic_order": "antiferromagnetic"}, "notes_on_the_results": {"notes": ["The gap of these bands, 0.17 eV, is well under HSE06's, 1.41, so their edges may be other states than the real ones, or have other shapes.", "The magnetic cell is twice as large as the crystal's primitive cell. That folds the bands, so the next band can be the same one, brought from another wavevector.", "The remaining notes are on the crystal's structure and ground state.", "The crystal's relaxation began in space group R3 with 13 atoms in the primitive cell, and didn't keep that symmetry.", "Another structure of this formula, one built by analogy with a form of Cr₃P₂O₈, in space group P2_1/c, lies 70 meV per atom below the crystal.", "Without a U, the gap in r²SCAN of a compound with moments on an open d shell can be several times too narrow."]}, "run_times": {"this_property": ["r²SCAN single point with band energies, 5 runs (26 atoms, 324 k-points, spin-polarised): from 1.9 min (bands at 82 k-points) to 4.5 min (bands at 320 k-points) on 16 vCPUs (AMD EPYC), summing to 18 min.", "BoltzTraP2, band interpolation and Boltzmann transport (26 atoms, 12 bands, 565 irreducible k-points): 10 s on 4 vCPUs (AMD EPYC).", "Together these used 4.9 vCPU-hours."]}}